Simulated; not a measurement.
{"formula": "CuScSnTe3", "space_group": "Pnma", "property": "electric field gradients and quadrupole couplings", "method": {"name": "r²SCAN+rVV10", "program": "dft", "known_error": "In our tests on 74 crystals, 83 quadrupole couplings of various elements lay typically 10% from the measured ones, and within 25% four times in five, though small ones can be far off."}, "notes": ["The gradients are for atoms at rest. Vzz is the tensor's principal value of largest size. A coupling is the size of eQVzz/h, for the isotope's tabulated quadrupole moment Q (Stone, IAEA, INDC(NDS)-0833, 2021). A site's number counts its element's sites in the structure's order.", "Spin–orbit coupling is left out, which can move the gradients at and beside Sn and Te. In our tests it moved some heavy elements' by next to nothing, and Bi's in Bi₂Se₃ by over half.", "The remaining notes are on the crystal's structure and ground state.", "r²SCAN+rVV10 puts Cu's and Ag's filled d levels too high, so such a compound's gap is typically 0.6 to 1.1 eV too narrow, and can close.", "With spin–orbit coupling a gap in r²SCAN+rVV10 is usually too narrow, so it needn't be nearer the real one than the gap without."], "caution": "Some of these results are doubtful; see the notes after them.", "values": {"sites": {"Cu": {"Vzz_1e21_V_per_m2": -1.35, "asymmetry": 0.87, "Vzz_axis": "at 13° to its shortest bond (to Te)", "isotope": "63Cu", "quadrupole_coupling_size_MHz": 7.19, "highest_NQR_line_MHz": 4.02}, "Sc": {"Vzz_1e21_V_per_m2": -1.02, "asymmetry": 0.68, "isotope": "45Sc", "quadrupole_coupling_size_MHz": 5.42, "highest_NQR_line_MHz": 1.1}, "Sn": {"Vzz_1e21_V_per_m2": 3.36, "asymmetry": 0.27}, "Te1": {"Vzz_1e21_V_per_m2": 6.52, "asymmetry": 0.45}, "Te2": {"Vzz_1e21_V_per_m2": -14.4, "asymmetry": 0.16}, "Te3": {"Vzz_1e21_V_per_m2": 6.33, "asymmetry": 0.39}}}, "structure": {"cell": {"a": 10.769, "b": 4.163, "c": 14.143}, "sites": [["Cu", "4c", 0.2445, 0.25, 0.2237], ["Sc", "4c", 0.0275, 0.25, 0.7413], ["Sn", "4c", 0.288, 0.25, 0.5041], ["Te", "4c", 0.0425, 0.25, 0.1157], ["Te", "4c", 0.27, 0.25, 0.8343], ["Te", "4c", 0.4208, 0.25, 0.104]], "relaxed_in": "r²SCAN+rVV10", "starting_structure": "a calculated one from the Open Quantum Materials Database"}, "ground_state": {"method": "r²SCAN+rVV10", "program": "dft", "energy_above_hull_meV_per_atom": 43, "magnetic_order": "none"}, "notes_on_the_results": {"notes": ["By Löwdin's projections, Cu's d orbitals hold 9.81 electrons, and dxy + dx²−y² − (dxz + dyz)/2 − dz² is +0.02, with z along the axis of Vzz. These counts move charge from anions to cations, so they compare only between sites with like neighbours, and to about 0.03 electron. A positive imbalance makes Vzz more positive, but uneven p orbitals, which aren't counted, often outweigh it.", "Where the asymmetry is near 1, Vzz's sign and axis say little.", "The remaining notes are on the crystal's structure and ground state.", "The ground state's band edges weren't searched for again with spin–orbit coupling, so its gap with that may be too wide."]}, "run_times": {"this_property": ["r²SCAN+rVV10 single point with electric field gradients (24 atoms, 72 k-points): 28 s on 16 vCPUs (Intel Xeon).", "r²SCAN+rVV10 single point (24 atoms, 72 k-points): 33 s on 16 vCPUs (AMD EPYC).", "Together these used 16 vCPU-minutes."]}}